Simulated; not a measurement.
{"formula": "C29H28O4", "space_group": "I-4", "property": "effective masses", "method": {"name": "r²SCAN+rVV10 without spin–orbit coupling or phonons, as the bare bands' conductivity masses, averaged over each edge's carriers at 300 K", "program": "The DFT code and BoltzTraP2 26.3.1"}, "notes": ["A carrier's mass is the harmonic mean over directions.", "The distance to the next band is the least at one k-point, among the states within 0.1 eV of the edge.", "Values are capped at 50 mₑ. A heavier mass is only rough, and the interpolation's noise can make it far too light.", "Coordinates of k are in the reciprocal axes of the conventional cell.", "The remaining notes are on the crystal's structure and ground state.", "In a crystal of molecules, the gap in r²SCAN+rVV10 was typically 35 to 45% narrower than by G₀W₀ in our tests."], "caution": "Some of these results are doubtful; see the notes after them.", "structure": {"cell": {"a": 11.84, "c": 8.614}, "sites": [["C", "2a", 0, 0, 0], ["C", "8g", 0.0116, 0.3611, 0.4354], ["C", "8g", 0.014, 0.2824, 0.3154], ["C", "8g", 0.0199, 0.1046, 0.1], ["C", "8g", 0.0697, 0.8004, 0.3095], ["C", "8g", 0.0727, 0.6414, 0.5477], ["C", "8g", 0.1554, 0.8028, 0.4206], ["C", "8g", 0.1567, 0.7237, 0.5393], ["H", "8g", 0.0298, 0.179, 0.0257], ["H", "8g", 0.077, 0.425, 0.4393], ["H", "8g", 0.0808, 0.2865, 0.2296], ["H", "8g", 0.074, 0.5796, 0.6407], ["H", "8g", 0.0967, 0.094, 0.1695], ["H", "8g", 0.1312, 0.2185, 0.5864], ["H", "8g", 0.2233, 0.7266, 0.6257], ["O", "8g", 0.0751, 0.8825, 0.1997]], "relaxed_in": "r²SCAN+rVV10", "starting_structure": "a measured one from the Crystallography Open Database"}, "values": {"electron_mass_mₑ": 7.5, "electron_masses_by_direction_mₑ": {"in the ab plane": "over 50", "along c": 2.7}, "electron_density_of_states_mass_mₑ": 9.4, "effective_density_of_conduction_states_at_300_K_per_cm3": 7.2e+20, "conduction_bottom_at": "near k = (0.04, 0, 0.53)", "distance_to_the_next_conduction_band_eV": 0.16, "hole_mass_mₑ": 14, "hole_masses_by_direction_mₑ": {"in the ab plane": "over 50", "along c": 5.0}, "hole_density_of_states_mass_mₑ": 13, "effective_density_of_valence_states_at_300_K_per_cm3": 1.2e+21, "valence_top_at": "zone-boundary point k = (0.5, 0, 0.5)", "distance_to_the_next_valence_band_eV": 0.02}, "ground_state": {"method": "r²SCAN+rVV10", "program": "dft", "energy_above_hull_meV_per_atom": 198, "magnetic_order": "none"}, "notes_on_the_results": {"notes": ["Electrons, whose edge lies at a point near k = (0.04, 0, 0.53): 68 mₑ in the ab plane and 2.68 along c, with a harmonic mean of 7.46. Their density-of-states mass, with all bands and valleys, is 9.40 mₑ. At the edge's own wavevector, the next band lies 0.34 eV higher. Among the states within 0.1 eV of the edge, that vertical distance falls to about 0.16 eV.", "The valence band comes within 0.02 eV of its top at a point near k = (0.04, 0, 0.53) too.", "Holes, whose edge lies at the zone-boundary point k = (0.5, 0, 0.5): 170 mₑ in the ab plane and 5.05 along c, with a harmonic mean of 14.3. Their band comes within 0.02 eV of that edge at a point near k = (0.04, 0, 0.53), where the gap counts as direct. Their density-of-states mass, with all bands and valleys, is 13.5 mₑ. At the edge's own wavevector, the next band lies 0.15 eV lower. Among the states within 0.1 eV of the edge, that vertical distance falls to about 0.02 eV.", "HSE06 puts the conduction bottom at zone-boundary point k = (0.5, 0, 0.5), so the electrons' masses may differ from these."], "on_the_method": {"known_error": "We have no test on crystals of molecules or on bands as narrow as its electrons' and holes', whose masses depend strongly on the functional, and whose real carriers often hop as small polarons."}}, "run_times": {"this_property": ["r²SCAN+rVV10 single point with band energies, 5 runs (61 atoms, 3×3×3 k-mesh): from 9 s (bands at 1 k-point) to 2.9 min (bands at 320 k-points) on 16 vCPUs (Intel Xeon), summing to 7.6 min.", "BoltzTraP2, band interpolation and Boltzmann transport (61 atoms, 8 bands, 104 irreducible k-points): 2 s on 4 vCPUs (AMD EPYC).", "Together these used 2.0 vCPU-hours."]}}